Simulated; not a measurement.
{"formula": "Tc2Br8F", "space_group": "P-1", "property": "relaxed structure and formation energy", "method": {"name": "r²SCAN+rVV10", "program": "dft", "known_error": "On crystals of molecules or chains in our tests, it missed measured formation enthalpies by 0.07 eV per atom and volumes by 3% on average. Its competing phases and elements may have used any of our builds. Put on one zero, their energies agreed within 0.13 meV per atom in nine of ten, but about one magnetic run in fifty ended in another state."}, "notes": ["DFT took every step of the relaxation. No distortion of lower symmetry was looked for, except any that an order of spins or orbitals brings, so the crystal may be unstable against one.", "The hull is built from a list of measured and predicted phases of these elements, in the same method. Most of those were relaxed by a learned potential and then loosely by DFT, which in a few left the potential's cell as it was.", "In our tests the cohesive energies of 22 transition metals missed by 0.4 eV per atom on average, and a compound carries its elements' errors in proportion.", "The density takes Tc's mass number as 98.", "The states at the Fermi level are averaged over about 0.1 eV.", "A label such as Br1 counts that element's sites, in the structure's order.", "The formation energy is relative to hcp Tc, solid Br₂ and F₂ molecules.", "Our list of phases has no other structure of this formula, so none was compared.", "Technetium has no stable isotope, so this crystal is radioactive.", "Without a U, r²SCAN+rVV10 can turn an insulating oxide or halide with moments into a metal.", "r²SCAN+rVV10 can give a metal moments that are too large, or that the real one lacks, and can choose the wrong order."], "caution": "Some of these results are doubtful; see the notes after them.", "values": {"formation_energy_eV_per_atom": -0.666, "energy_above_hull_meV_per_atom": 55, "cohesive_energy_eV_per_atom": 3.03, "band_gap_eV": 0.0, "states_at_fermi_level_per_eV_per_atom": 0.44, "unenhanced_sommerfeld_coefficient_mJ_per_K2_per_mol_of_atoms": 1.03, "density_g_per_cm3": 4.56, "volume_Å3_per_atom": 28.29, "magnetic_order": "ferromagnetic", "kind_of_order_is_decided_in_this_method": false, "net_moment_μB_per_formula_unit": 5.0, "dimensions_of_bonding": 1, "is_polar": false, "nearest_neighbours_Å": {"Tc–F": 2.03, "Tc–Br": 2.39}, "neighbours": {"Tc": "1 F at 2.03 Å and 5 Br at 2.39 to 2.68 Å [TcFBr₅ octahedron, uneven bonds, angles 86 to 95°]", "Br1": "2 Tc at 2.48 and 2.68 Å (92° apart)", "Br2": "1 Tc at 2.44 Å", "Br3": "1 Tc at 2.39 Å", "Br4": "1 Tc at 2.44 Å", "F": "2 Tc at 2.03 Å (180° apart)"}, "shortest_distances_of_other_pairs_Å": {"Tc–Tc": 3.71}, "lowest_mixture_of_other_formulas": [{"formula": "TcBr4", "space_group": "Pbca", "share_of_atoms": 0.795, "formation_energy_eV_per_atom": -0.566, "structure_is_from": "the Materials Project"}, {"formula": "TcF4", "space_group": "Fdd2", "share_of_atoms": 0.114, "formation_energy_eV_per_atom": -2.39, "structure_is_from": "our own calculations"}, {"formula": "Br2", "share_of_atoms": 0.091}], "energy_above_that_mixture_meV_per_atom": 55}, "structure": {"cell": {"a": 6.716, "b": 6.982, "c": 7.278, "alpha": 104.38, "beta": 108.96, "gamma": 90.49}, "sites": [["Tc", "2i", 0.0891, 0.7203, 0.9372], ["Br", "2i", 0.1754, 0.3705, 0.882], ["Br", "2i", 0.2188, 0.3588, 0.3706], ["Br", "2i", 0.3198, 0.8142, 0.7781], ["Br", "2i", 0.3527, 0.8166, 0.275], ["F", "1a", 0, 0, 0]], "relaxed_in": "r²SCAN+rVV10", "before_relaxation": {"source": "a calculated one from the Alexandria database", "space_group": "C2/m", "cell": {"a": 12.673, "b": 8.81, "c": 7.18, "beta": 104.81}, "sites": [["Tc", "4i", 0.0701, 0, 0.2958], ["Br", "4i", 0.1346, 0, 0.654], ["Br", "4i", 0.253, 0, 0.2569], ["Br", "8j", 0.0496, 0.2767, 0.2786], ["F", "2a", 0, 0, 0]]}}, "notes_on_the_results": {"notes": ["The crystal's relaxation began in space group C2/m with 11 atoms in the primitive cell, and didn't keep that symmetry.", "Through its 5 Br and 1 F, Tc shares an edge with 1 Tc, and a corner with 1 Tc (Tc–F–Tc 180°).", "The strongest bonds, judged by their lengths, form chains, and the shortest contact between those is Br–Br at 3.55 Å.", "The magnetic order is undecided, since an order that lay near or below parallel spins in rougher runs has no final run on this structure.", "Its Fermi level lies about 0.3 eV below a gap of about 0.6 eV, with 1 hole between them for every 11 atoms."]}, "run_times": {"relaxation_and_ground_state": ["The learned potential PET-MAD, first guess at the structure, which DFT may not use (11 atoms): 17 s on 4 vCPUs (AMD EPYC).", "r²SCAN+rVV10 single point, 4 runs (11 atoms): from 9 s (64 k-points, light settings) to 24 s (30 k-points, spin-polarised) on 4 vCPUs (Intel Xeon), summing to 64 s.", "r²SCAN+rVV10 single point, 54 runs (spin-polarised): from 3 s (11 atoms, 60 k-points, light settings) to 40 s (11 atoms, 288 k-points) on 16 vCPUs, summing to 11 min.", "r²SCAN+rVV10 relaxation, 43 runs (spin-polarised): from 4 s (11 atoms, 48 k-points, 2 steps) to 12 min (44 atoms, 45 k-points, 16 steps) on 16 vCPUs, summing to 52 min.", "r²SCAN+rVV10 single point with band energies, 2 runs (11 atoms, 288 k-points, spin-polarised): 28 s (bands at 384 k-points) and 41 s (bands at 52 k-points) on 16 vCPUs.", "Together these used 17 vCPU-hours."]}}